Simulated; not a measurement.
{"formula": "Cu3Au", "space_group": "Pm-3m", "property": "relaxed structure and ground state", "method": {"name": "PBE+D3", "program": "dft", "in_general": "The crystal is relaxed with density functional theory in a plane-wave PAW code, using PBE+D3, with spin. That is PBE, a GGA functional, with the D3(BJ) correction for dispersion forces. DFT starts from a learned potential's guess (PET-MAD or PET-OMat) where that lies near the starting structure, and from the starting structure too where the guess goes far. A few collinear magnetic orders are tried wherever a moment survives, and the relaxation keeps the starting symmetry unless such an order lowers it. All this is at 0 K, for perfectly ordered crystals, without zero-point energy, spin–orbit coupling or a Hubbard U."}, "values": {"volume_Å3_per_atom": 12.86, "density_g_per_cm3": 12.51, "formation_energy_eV_per_atom": -0.032, "band_gap_eV": 0.0, "magnetic_order": "none"}, "structure": {"cell": {"a": 3.719}, "sites": [["Cu", "3c", 0, 0.5, 0.5], ["Au", "1a", 0, 0, 0]], "relaxed_in": "PBE+D3", "starting_structure": "a measured one from the Crystallography Open Database", "before_relaxation": {"space_group": "Pm-3m", "cell": {"a": 3.74}, "sites": [["Cu", "3c", 0, 0.5, 0.5], ["Au", "1a", 0, 0, 0]]}}, "measured": ["Measured at an unlisted temperature: a = 3.740 Å (Crystal Structures, page 89, 1973; COD 9013496). The relaxed volume is 1.7% smaller."], "notes_on_the_results": {"notes": ["Relaxed Cu₃Au: space group Pm-3m, 4 atoms in the primitive cell, 12.86 Å³ per atom, 12.51 g/cm³", "Neighbours: Cu has 8 Cu at 2.63 Å and 4 Au at 2.63 Å [cuboctahedron]. Au has 12 Cu at 2.63 Å [cuboctahedron]. The shortest Au–Au distance is 3.72 Å.", "Formation energy: −0.032 eV per atom, from fcc Cu (space group Fm-3m) and fcc Au (space group Fm-3m).", "Magnetism: no moments. No lower state came from starting with parallel spins.", "Band gap (PBE+D3): none, so it is a metal. The density of states at the Fermi level, averaged over about 0.1 eV, is 0.27 per eV per atom."]}, "run_times": {"this_calculation": ["PBE+D3 single point, 4 runs (4 atoms): from 1 s (686 k-points, light settings) to 3 s (686 k-points, spin-polarised, light settings) on 4 vCPUs (AMD EPYC), summing to 8 s.", "PBE+D3 relaxation, 2 runs (4 atoms, 4 steps): 7 s (686 k-points) and 12 s (4,394 k-points) on 4 vCPUs (AMD EPYC).", "PBE+D3 single point with band energies (4 atoms, 864 k-points, bands at 146 k-points): 6 s on 4 vCPUs (AMD EPYC).", "s-dftd3, D3 dispersion energies at several volumes (4 atoms): 2 s on 4 vCPUs (AMD EPYC).", "Together these used 2.3 vCPU-minutes."]}}